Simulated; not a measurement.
{"formula": "GeAsS", "space_group": "Pnna", "property": "doping limits", "method": {"name": "r²SCAN+rVV10 supercells of the charged native defects, at one k-point, corrected for their size, and set against HSE06's band edges", "program": "VASP 6.6.1, with our DFT code for the band edges and the permittivity, and pydefect 0.10.1 for the correction", "known_error": "Where two crystals' limits differed by 0.75 eV or more, the one with the lower value had reached the higher measured carrier density in 26 of 26 p-type pairs, mostly against three oxides, and 36 of 47 n-type ones, and in wide gaps the limits can be too hopeful by 0.7 eV or more."}, "notes": ["The limits are from vacancies of Ge, As and S; the vacancy of a whole As₂ group; interstitial Ge, As and S; the antisites Ge on As, Ge on S, As on Ge, As on S, S on Ge and S on As. Net charges are in brackets, with any spin. The elements' usual charges are no guide here, so each is taken with its electrons paired at growing charges of both signs, up to one that is too great for it, and beyond 4 only as far as its ions' full charges lead. Unpaired electrons are tried where one of those states has a level for them. A listed state needn't be the defect's stable one anywhere in the gap, and at a high charge may include carriers that the host traps beside it. A defect that rebuilds its bonds in a way that wasn't calculated may cost less, which would make a limit too hopeful. No group was calculated as an interstitial. The supercell has 48 atoms, and its images lie 10.0 Å apart. There, at one mean-value k-point, away from Γ, VASP relaxed 196 defect structures with PBEsol, and then, with r²SCAN+rVV10, each defect's best at each charge that it held. A relaxation stops, often at its first step in the second functional, once it is predicted to gain under 4 meV more in the first or 8 meV in the second, and that gain is counted. One that runs out of steps may have up to 50 meV left. The size correction (after Kumagai and Oba) uses a static permittivity of 6.8 to 12.2 by axis.", "A limit is the Fermi level at which the first of these native defects costs nothing, and says nothing of whether a dopant dissolves or is shallow.", "The remaining notes are on the crystal's structure and ground state.", "The gap in r²SCAN+rVV10 is typically 20 to 30% too narrow, by our tests."], "caution": "Some of these results are doubtful; see the notes after them.", "values": {"host_band_gap_eV": 2.59, "p_type_limit_above_valence_band_eV": null, "n_type_limit_below_conduction_band_eV": 0.22, "growth_for_these_limits": "the best for each doping"}, "structure": {"cell": {"a": 4.981, "b": 10.004, "c": 11.635}, "sites": [["Ge", "4c", 0.25, 0, 0.2373], ["Ge", "4d", 0.6909, 0.25, 0.25], ["As", "8e", 0.0814, 0.5897, 0.8751], ["S", "8e", 0.0743, 0.651, 0.3811]], "relaxed_in": "r²SCAN+rVV10", "starting_structure": "a guess, made by putting other elements into another crystal's structure, and relaxing or resizing it with learned potentials"}, "ground_state": {"method": "r²SCAN+rVV10", "program": "our DFT code", "energy_above_hull_meV_per_atom": 0, "magnetic_order": "none"}, "notes_on_the_results": {"notes": ["Aligned by the mean electrostatic potential, HSE06's valence-band top lies 0.24 eV below r²SCAN+rVV10's, and its conduction-band bottom 0.24 eV above r²SCAN+rVV10's, whose gap is 2.11 eV with the supercell's settings. HSE06 can make a gap this wide too narrow, and both limits too hopeful. In our tests the limits were up to 0.7 eV too hopeful in main-group oxides and nitrides, and the gaps fell shortest in salts, while those of titanates and a tantalate were about right. The chemical potentials are bounded by the crystal's competing phases, calculated in our DFT code with r²SCAN+rVV10 at 0 K. Any lower form of its own formula is ignored.", "p-type limit: not settled, since the whole cell rearranged around As on S (3+), which might pin first. The structures that did settle put it at 0.42 eV or more, counted from the valence-band top into the gap. With the Fermi level at that value, S on As (+) costs nothing. This is with chemical potentials, counted from the elements at 0 K, of −0.18 eV for Ge, 0.00 eV for As and −0.59 eV for S, in equilibrium with elemental As and solid GeAs₂ from the Materials Project.", "In that growth, with the Fermi level at the valence-band top, the formation energies, in the order in which the donors would pin it, are −0.42 eV for S on As (+), −0.26 eV for As on Ge (+), −0.30 eV for interstitial Ge (2+), −0.05 eV for interstitial Ge (4+), −0.03 eV for interstitial As (3+), 0.18 eV for interstitial Ge (3+, spin 1/2), 0.66 eV for Ge on S (4+), 0.40 eV for interstitial As (2+, spin 1/2), 1.00 eV for Ge on As (5+), 0.67 eV for Ge on S (3+, spin 1/2), 0.91 eV for Ge on As (4+, spin 1/2), 0.33 eV for As on S (+), 0.75 eV for interstitial S (2+), 1.21 eV for As on Ge (3+), 0.88 eV for Ge on S (2+), 0.95 eV for As on Ge (2+, spin 1/2), 1.06 eV for the Ge vacancy (2+), 1.07 eV for the S vacancy (2+), 1.16 eV for S on Ge (2+), 2.40 eV for the Ge vacancy (4+), 0.88 eV for Ge on As (+), 1.01 eV for interstitial Ge (+, spin 1/2), 1.01 eV for interstitial As (+), 3.03 eV for the As₂ vacancy (3+, spin 1/2), 2.24 eV for the As₂ vacancy (2+), 1.29 eV for Ge on S (+, spin 1/2), 1.29 eV for the S vacancy (+, spin 1/2), 1.36 eV for the As vacancy (+), 1.37 eV for interstitial S (+, spin 1/2), 2.00 eV for the Ge vacancy (+, spin 1/2) and 2.51 eV for the As₂ vacancy (+, spin 1/2). Where a defect costs more at a greater charge, by these energies it never takes that charge with the Fermi level in the gap. For the As vacancy (3+), interstitial S (4+), Ge on As (3+), Ge on As (7+), Ge on S (6+) and S on Ge (4+) there is only a rough estimate from PBEsol, by which each would pin the Fermi level later. S on As (+) has 1 As at 2.32 Å and 2 Ge at 2.37 to 2.43 Å, where As had 2 Ge at 2.46 Å and 1 As at 2.46 Å, and lies 0.3 Å off the site.", "n-type limit: 0.22 eV, counted from the conduction-band bottom into the gap. With the Fermi level there, Ge on As (−) and As on S (−) cost nothing. This is in the growth that favours n-type doping most, with chemical potentials, counted from the elements at 0 K, of −0.21 eV for Ge, −0.06 eV for As and −0.49 eV for S, in equilibrium with solid GeS₂ from the Materials Project.", "In that growth, with the Fermi level at the conduction-band bottom, the formation energies, in the order in which the acceptors would pin it, are −0.22 eV for Ge on As (−), −0.22 eV for As on S (−), −0.16 eV for As on S (3−), 0.08 eV for As on S (2−, spin 1/2), 0.19 eV for S on As (3−), 0.31 eV for the As vacancy (3−), 0.59 eV for the S vacancy (4−), 0.62 eV for the Ge vacancy (4−), 0.36 eV for the S vacancy (2−), 0.69 eV for the Ge vacancy (3−, spin 1/2), 0.73 eV for the S vacancy (3−, spin 1/2), 0.51 eV for S on As (2−, spin 1/2), 0.26 eV for As on Ge (−), 1.07 eV for the As₂ vacancy (4−), 0.54 eV for the As vacancy (2−, spin 1/2), 0.92 eV for the As₂ vacancy (3−, spin 1/2), 1.45 eV for interstitial S (4−), 0.99 eV for the As₂ vacancy (2−), 1.06 eV for the Ge vacancy (2−), 1.11 eV for interstitial Ge (2−), 0.56 eV for S on As (−), 0.56 eV for interstitial As (−), 1.26 eV for S on Ge (2−), 0.68 eV for the S vacancy (−, spin 1/2), 1.47 eV for interstitial S (2−), 0.77 eV for the As vacancy (−), 1.57 eV for the As₂ vacancy (−, spin 1/2), 1.73 eV for the Ge vacancy (−, spin 1/2), 1.91 eV for interstitial Ge (−, spin 1/2), 2.02 eV for interstitial S (−, spin 1/2) and 2.05 eV for S on Ge (−, spin 1/2). Where a defect costs more at a greater charge, by these energies it never takes that charge with the Fermi level in the gap. For interstitial Ge (4−) there is only a rough estimate from PBEsol, by which it would pin the Fermi level later. Ge on As (−) has 2 Ge at 2.48 Å and 1 As at 2.51 Å, where As had 2 Ge at 2.46 Å and 1 As at 2.46 Å.", "The Ge vacancy (3+), the S vacancy (4+), the As₂ vacancy (4+), S on Ge (+), S on As (3+) and S on As (2+) are left out, since each doesn't hold that charge here, and takes electrons from the valence band or from distant atoms. Interstitial As (3−), interstitial As (2−), interstitial S (3−), Ge on As (3−), Ge on As (2−), Ge on S (2−), Ge on S (−), As on Ge (3−), As on Ge (2−), S on Ge (4−) and S on Ge (3−) are left out, since each doesn't hold that charge here, and gives electrons to the conduction band or to distant atoms. Whether a defect holds a charge was tested only in PBEsol or r²SCAN, so a state that is left out might be held with the Fermi level between r²SCAN's band edge and HSE06's. The n-type limit lies beyond r²SCAN's own band edge, so such a state could pin the Fermi level sooner. A hole or an electron in a wide orbital that is made of a band's own states is taken to move with that band's edge from r²SCAN to HSE06. The formation energies above include that change, which is 0.48 eV for the Ge vacancy (4+), 0.24 eV for the As₂ vacancy (3+, spin 1/2), 0.24 eV for interstitial Ge (3+, spin 1/2), 0.24 eV for the S vacancy (3−, spin 1/2) and 0.24 eV for As on S (2−, spin 1/2)."]}, "run_times": {"this_property": ["Our DFT code, r²SCAN single point (24 atoms, 16 k-points): 14 s on 4 vCPUs (AMD EPYC).", "Our DFT code, r²SCAN single point (24 atoms, 72 k-points): 11 s on 16 vCPUs (AMD EPYC).", "Our DFT code, r²SCAN single point with band energies, 3 runs (24 atoms, 16 k-points): from 9 s (bands at 20 k-points) to 19 s (bands at 53 k-points) on 16 vCPUs (AMD EPYC), summing to 42 s.", "Our DFT code, r²SCAN single point with band energies, 2 runs (24 atoms): 21 s (16 k-points, bands at 10 k-points) and 26 s (32 k-points, bands at 4 k-points) on 4 vCPUs (AMD EPYC).", "Our DFT code, HSE06 single point with band energies (24 atoms, 20 k-points, bands at 5 k-points): 3.6 min on 32 vCPUs (AMD EPYC).", "Our DFT code, r²SCAN DFPT Γ-point phonons, permittivity and Born charges with their ground state (24 atoms, 36 k-points, further k-points of its own for the field's response): 3.0 min on 16 vCPUs (AMD EPYC).", "pydefect, finite-size charge corrections, 259 runs: 2 to 3 s each on 4 vCPUs, summing to 9.6 min.", "Our DFT code, r²SCAN DFPT permittivity and Born charges with their ground state (24 atoms, 36 k-points, further k-points of its own for the field's response): 81 s on 16 vCPUs (AMD EPYC).", "Our DFT code, RPA@r²SCAN dielectric matrix at one q-point with its ground state (24 atoms, 2 k-points, 2,419 empty bands, 100 eV screening cutoff): 2.1 min on 16 vCPUs (AMD EPYC).", "Our DFT code, DD-RSH-CAM single point (24 atoms, 20 k-points): 3.3 min on 32 vCPUs (AMD EPYC).", "Our DFT code, DD-RSH-CAM's screened stand-in single point with band energies (24 atoms, 20 k-points, bands at 5 k-points): 4.4 min on 32 vCPUs (AMD EPYC).", "Its runs, timed or not, include those on the perfect crystal, and any on an element, but not those behind its hull of competing phases."]}}